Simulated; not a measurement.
{"formula": "Sr2CaZnN", "space_group": "P4/mmm", "property": "Bader charges", "method": {"name": "r²SCAN+rVV10, with Bader's analysis of the density", "program": "our DFT code", "known_error": "In our tests on over 100 crystals, our DFT code's and VASP's mean charges of an element differed by 0.01 e in the median, and by about 0.3 e at most, in perchlorates, where our DFT code's match a calculation with all the electrons."}, "notes": ["A Bader charge is not an oxidation state: in a salt it's usually smaller, and in an alloy it also counts how the atoms share the space.", "Our own script averages the atoms' charges, and gives any maximum of the density on a bond between two like atoms of a non-metal or metalloid to those atoms.", "Electrons between the atoms, as in an electride, count as an atom's unless the density has a maximum there."], "caution": "The crystal's structure or ground state is in some doubt; see the notes after the results.", "structure": {"cell": {"a": 5.242, "c": 4.817}, "sites": [["Sr", "2e", 0, 0.5, 0.5], ["Ca", "1a", 0, 0, 0], ["Zn", "1c", 0.5, 0.5, 0], ["N", "1b", 0, 0, 0.5]], "relaxed_in": "r²SCAN+rVV10", "starting_structure": "a calculated one from the Alexandria database"}, "values": {"mean_charges_e": {"Sr": 1.28, "Ca": 1.32, "Zn": -1.82, "N": -2.06}, "mean_basin_volumes_Å3": {"Sr": 21.7, "Ca": 16.5, "Zn": 50.8, "N": 21.7}}, "ground_state": {"method": "r²SCAN+rVV10", "program": "our DFT code", "energy_above_hull_meV_per_atom": 79, "magnetic_order": "antiferromagnetic"}, "notes_on_the_results": {"notes": ["The remaining notes are on the crystal's structure and ground state.", "Only some starts reach its moments, and DFT often gives such a metal moments that the real one lacks, so this one's may not be real."]}, "run_times": {"this_property": ["Our DFT code, r²SCAN+rVV10 single point with Bader charges (10 atoms, 384 k-points, spin-polarised): 35 s on 16 vCPUs (Intel Xeon)."]}}